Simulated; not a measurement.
{"series": "A molecule breaks one of a surface atom's bonds (the etchant: CH₂F₂; the proton's relay: none; the atom's end groups: F₂; the atom's bonds to the solid: 2; the earlier steps: 1 × HF; the kind of bond: one to the solid)", "what_changes": "the surface and its site", "about": "These values are gathered from the members' own records, and the series may have further members that aren't given here. A pair of members is compared in the methods that have both. The methods disagree on it if two put it in opposite orders, each by more than any stated margin, and it's otherwise too close to tell if one is within that margin. Signs are counted likewise. A percentage is null where the mean size is within the margin. Agreement between methods doesn't show that they're right.", "quantities": [{"quantity": "the barrier from the lowest earlier minimum on the surface to the saddle, in eV", "methods_and_checks": ["Plane-wave PAW DFT on slabs in VASP 6.6.1, with no zero-point terms. A learned potential proposed the structures, r²SCAN+rVV10 converged them, and any other method is a single point on those. Where 17 saddles from the same search were set against experiments, mostly for small molecules on silicon and metals, r²SCAN+rVV10's energy from the gas was off by 0.38 eV on average (70% of their mean size), and too low in 16. Against seven measured activation energies of eliminations from silanes, halodisilanes and germanes in the gas, r²SCAN+rVV10 with zero-point terms was off by 0.18 eV on average (8%), and missed our mark on the changes between like reactions (0.28 eV off, or about 100% of their mean size). On those molecules ωB97M-V (7%) and CCSD(T) (5%) met our marks. The highest step of one atom's removal didn't predict the measured activation energies of eight whole etches of Si and SiO₂, and missed our mark. Three of those, all by halogens or their atoms, had a stage for which no path to a stable product was found, and the other five were off by 0.8 eV on average (about 80%). These checks, and any counts of repeated searches, are from calculations in our DFT code, another code. The quickest 26 of 28 steps that were searched afresh in both codes had the same sort of outcome, though in one a search found only a part of the path. Their r²SCAN+rVV10 barriers and other energies differed by a mean 0.018 eV (under 2%), and by at most 0.05 eV but for two reaction energies (0.13 and 0.28 eV), whose searches probably found different products. The other 2 weren't compared. RPBE has no dispersion term, so can put a state that dispersion binds, as it does a large adsorbed molecule, far too high. The methods' agreement is therefore also counted without it. A value “on a cluster” is a hybrid's on the slab, corrected to the named method on a cluster that is cut from it, and so isn't independent of that hybrid's."], "members": [{"member": "amorphous SiO₂ with 4.1 OH per nm²; site 1; (*O)₂SiF₂; bond to *O (a back bond)", "note": "Its own record lists a doubt.", "r²SCAN+rVV10": 2.3, "CCSD(T) on a cluster": 2.64, "HSE06-D3(BJ)": 2.58, "rev-vdW-DF2": 2.24, "RPBE": 2.66, "ωB97M-V on a cluster": 2.49}, {"member": "α-cristobalite SiO₂(101) with 4.9 single silanols per nm²; site 1; (*O)₂SiF₂; bond to *O (a back bond)", "r²SCAN+rVV10": 2.28, "CCSD(T) on a cluster": 2.62, "HSE06-D3(BJ)": 2.55, "rev-vdW-DF2": 2.2, "RPBE": 2.57, "ωB97M-V on a cluster": 2.46}], "agreement": {"margin": 0.03, "all methods but CCSD(T) on a cluster and RPBE and ωB97M-V on a cluster": {"on_each_member's_sign": {"agree": 2, "disagree": 0}, "on_each_pair's_order": {"agree": 0, "disagree": 0, "too_close_to_tell": 1}}, "all methods": {"on_each_member's_sign": {"agree": 2, "disagree": 0}, "on_each_pair's_order": {"agree": 0, "disagree": 0, "too_close_to_tell": 1}}, "HSE06-D3(BJ) against r²SCAN+rVV10": {"on_each_member's_sign": {"agree": 2, "disagree": 0}, "on_each_pair's_order": {"agree": 0, "disagree": 0, "too_close_to_tell": 1}, "mean_difference": 0.275, "mean_absolute_difference_as_percent_of_the_mean_size": 12.0, "mean_absolute_difference_in_changes_between_members_as_percent_of_their_mean_size": null}, "rev-vdW-DF2 against r²SCAN+rVV10": {"on_each_member's_sign": {"agree": 2, "disagree": 0}, "on_each_pair's_order": {"agree": 0, "disagree": 0, "too_close_to_tell": 1}, "mean_difference": -0.07, "mean_absolute_difference_as_percent_of_the_mean_size": 3.1, "mean_absolute_difference_in_changes_between_members_as_percent_of_their_mean_size": null}, "CCSD(T) on a cluster against r²SCAN+rVV10": {"on_each_member's_sign": {"agree": 2, "disagree": 0}, "on_each_pair's_order": {"agree": 0, "disagree": 0, "too_close_to_tell": 1}, "mean_difference": 0.34, "mean_absolute_difference_as_percent_of_the_mean_size": 14.8, "mean_absolute_difference_in_changes_between_members_as_percent_of_their_mean_size": null}, "RPBE against r²SCAN+rVV10": {"on_each_member's_sign": {"agree": 2, "disagree": 0}, "on_each_pair's_order": {"agree": 0, "disagree": 0, "too_close_to_tell": 1}, "mean_difference": 0.325, "mean_absolute_difference_as_percent_of_the_mean_size": 14.2, "mean_absolute_difference_in_changes_between_members_as_percent_of_their_mean_size": null}, "ωB97M-V on a cluster against r²SCAN+rVV10": {"on_each_member's_sign": {"agree": 2, "disagree": 0}, "on_each_pair's_order": {"agree": 0, "disagree": 0, "too_close_to_tell": 1}, "mean_difference": 0.185, "mean_absolute_difference_as_percent_of_the_mean_size": 8.1, "mean_absolute_difference_in_changes_between_members_as_percent_of_their_mean_size": null}}}, {"quantity": "the largest rise on the whole way from the reactants to the products, any desorption included, in eV", "methods_and_checks": ["Plane-wave PAW DFT on slabs in VASP 6.6.1, with no zero-point terms. A learned potential proposed the structures, r²SCAN+rVV10 converged them, and any other method is a single point on those. Where 17 saddles from the same search were set against experiments, mostly for small molecules on silicon and metals, r²SCAN+rVV10's energy from the gas was off by 0.38 eV on average (70% of their mean size), and too low in 16. Against seven measured activation energies of eliminations from silanes, halodisilanes and germanes in the gas, r²SCAN+rVV10 with zero-point terms was off by 0.18 eV on average (8%), and missed our mark on the changes between like reactions (0.28 eV off, or about 100% of their mean size). On those molecules ωB97M-V (7%) and CCSD(T) (5%) met our marks. The highest step of one atom's removal didn't predict the measured activation energies of eight whole etches of Si and SiO₂, and missed our mark. Three of those, all by halogens or their atoms, had a stage for which no path to a stable product was found, and the other five were off by 0.8 eV on average (about 80%). These checks, and any counts of repeated searches, are from calculations in our DFT code, another code. The quickest 26 of 28 steps that were searched afresh in both codes had the same sort of outcome, though in one a search found only a part of the path. Their r²SCAN+rVV10 barriers and other energies differed by a mean 0.018 eV (under 2%), and by at most 0.05 eV but for two reaction energies (0.13 and 0.28 eV), whose searches probably found different products. The other 2 weren't compared. RPBE has no dispersion term, so can put a state that dispersion binds, as it does a large adsorbed molecule, far too high. The methods' agreement is therefore also counted without it. A value “on a cluster” is a hybrid's on the slab, corrected to the named method on a cluster that is cut from it, and so isn't independent of that hybrid's."], "members": [{"member": "amorphous SiO₂ with 4.1 OH per nm²; site 1; (*O)₂SiF₂; bond to *O (a back bond)", "note": "Its own record lists a doubt.", "r²SCAN+rVV10": 2.3, "CCSD(T) on a cluster": 2.64, "HSE06-D3(BJ)": 2.58, "rev-vdW-DF2": 2.24, "RPBE": 2.66, "ωB97M-V on a cluster": 2.49}, {"member": "α-cristobalite SiO₂(101) with 4.9 single silanols per nm²; site 1; (*O)₂SiF₂; bond to *O (a back bond)", "r²SCAN+rVV10": 2.28, "CCSD(T) on a cluster": 2.62, "HSE06-D3(BJ)": 2.55, "rev-vdW-DF2": 2.2, "RPBE": 2.64, "ωB97M-V on a cluster": 2.46}], "agreement": {"margin": 0.03, "all methods but CCSD(T) on a cluster and RPBE and ωB97M-V on a cluster": {"on_each_member's_sign": {"agree": 2, "disagree": 0}, "on_each_pair's_order": {"agree": 0, "disagree": 0, "too_close_to_tell": 1}}, "all methods": {"on_each_member's_sign": {"agree": 2, "disagree": 0}, "on_each_pair's_order": {"agree": 0, "disagree": 0, "too_close_to_tell": 1}}, "HSE06-D3(BJ) against r²SCAN+rVV10": {"on_each_member's_sign": {"agree": 2, "disagree": 0}, "on_each_pair's_order": {"agree": 0, "disagree": 0, "too_close_to_tell": 1}, "mean_difference": 0.275, "mean_absolute_difference_as_percent_of_the_mean_size": 12.0, "mean_absolute_difference_in_changes_between_members_as_percent_of_their_mean_size": null}, "rev-vdW-DF2 against r²SCAN+rVV10": {"on_each_member's_sign": {"agree": 2, "disagree": 0}, "on_each_pair's_order": {"agree": 0, "disagree": 0, "too_close_to_tell": 1}, "mean_difference": -0.07, "mean_absolute_difference_as_percent_of_the_mean_size": 3.1, "mean_absolute_difference_in_changes_between_members_as_percent_of_their_mean_size": null}, "CCSD(T) on a cluster against r²SCAN+rVV10": {"on_each_member's_sign": {"agree": 2, "disagree": 0}, "on_each_pair's_order": {"agree": 0, "disagree": 0, "too_close_to_tell": 1}, "mean_difference": 0.34, "mean_absolute_difference_as_percent_of_the_mean_size": 14.8, "mean_absolute_difference_in_changes_between_members_as_percent_of_their_mean_size": null}, "RPBE against r²SCAN+rVV10": {"on_each_member's_sign": {"agree": 2, "disagree": 0}, "on_each_pair's_order": {"agree": 0, "disagree": 0, "too_close_to_tell": 1}, "mean_difference": 0.36, "mean_absolute_difference_as_percent_of_the_mean_size": 15.7, "mean_absolute_difference_in_changes_between_members_as_percent_of_their_mean_size": null}, "ωB97M-V on a cluster against r²SCAN+rVV10": {"on_each_member's_sign": {"agree": 2, "disagree": 0}, "on_each_pair's_order": {"agree": 0, "disagree": 0, "too_close_to_tell": 1}, "mean_difference": 0.185, "mean_absolute_difference_as_percent_of_the_mean_size": 8.1, "mean_absolute_difference_in_changes_between_members_as_percent_of_their_mean_size": null}}}, {"quantity": "the saddle's energy from the gas, in eV", "methods_and_checks": ["Plane-wave PAW DFT on slabs in VASP 6.6.1, with no zero-point terms. A learned potential proposed the structures, r²SCAN+rVV10 converged them, and any other method is a single point on those. Where 17 saddles from the same search were set against experiments, mostly for small molecules on silicon and metals, r²SCAN+rVV10's energy from the gas was off by 0.38 eV on average (70% of their mean size), and too low in 16. Against seven measured activation energies of eliminations from silanes, halodisilanes and germanes in the gas, r²SCAN+rVV10 with zero-point terms was off by 0.18 eV on average (8%), and missed our mark on the changes between like reactions (0.28 eV off, or about 100% of their mean size). On those molecules ωB97M-V (7%) and CCSD(T) (5%) met our marks. The highest step of one atom's removal didn't predict the measured activation energies of eight whole etches of Si and SiO₂, and missed our mark. Three of those, all by halogens or their atoms, had a stage for which no path to a stable product was found, and the other five were off by 0.8 eV on average (about 80%). These checks, and any counts of repeated searches, are from calculations in our DFT code, another code. The quickest 26 of 28 steps that were searched afresh in both codes had the same sort of outcome, though in one a search found only a part of the path. Their r²SCAN+rVV10 barriers and other energies differed by a mean 0.018 eV (under 2%), and by at most 0.05 eV but for two reaction energies (0.13 and 0.28 eV), whose searches probably found different products. The other 2 weren't compared. RPBE has no dispersion term, so can put a state that dispersion binds, as it does a large adsorbed molecule, far too high. The methods' agreement is therefore also counted without it. A value “on a cluster” is a hybrid's on the slab, corrected to the named method on a cluster that is cut from it, and so isn't independent of that hybrid's."], "members": [{"member": "amorphous SiO₂ with 4.1 OH per nm²; site 1; (*O)₂SiF₂; bond to *O (a back bond)", "note": "Its own record lists a doubt.", "r²SCAN+rVV10": 1.82, "CCSD(T) on a cluster": 2.19, "HSE06-D3(BJ)": 2.13, "rev-vdW-DF2": 1.79, "RPBE": 2.6, "ωB97M-V on a cluster": 2.04}, {"member": "α-cristobalite SiO₂(101) with 4.9 single silanols per nm²; site 1; (*O)₂SiF₂; bond to *O (a back bond)", "r²SCAN+rVV10": 1.93, "CCSD(T) on a cluster": 2.31, "HSE06-D3(BJ)": 2.25, "rev-vdW-DF2": 1.92, "RPBE": 2.64, "ωB97M-V on a cluster": 2.14}], "agreement": {"margin": 0.03, "all methods but CCSD(T) on a cluster and RPBE and ωB97M-V on a cluster": {"on_each_member's_sign": {"agree": 2, "disagree": 0}, "on_each_pair's_order": {"agree": 1, "disagree": 0}}, "all methods": {"on_each_member's_sign": {"agree": 2, "disagree": 0}, "on_each_pair's_order": {"agree": 1, "disagree": 0}}, "HSE06-D3(BJ) against r²SCAN+rVV10": {"on_each_member's_sign": {"agree": 2, "disagree": 0}, "on_each_pair's_order": {"agree": 1, "disagree": 0}, "mean_difference": 0.315, "mean_absolute_difference_as_percent_of_the_mean_size": 16.8, "mean_absolute_difference_in_changes_between_members_as_percent_of_their_mean_size": 9.1}, "rev-vdW-DF2 against r²SCAN+rVV10": {"on_each_member's_sign": {"agree": 2, "disagree": 0}, "on_each_pair's_order": {"agree": 1, "disagree": 0}, "mean_difference": -0.02, "mean_absolute_difference_as_percent_of_the_mean_size": 1.1, "mean_absolute_difference_in_changes_between_members_as_percent_of_their_mean_size": 18.2}, "CCSD(T) on a cluster against r²SCAN+rVV10": {"on_each_member's_sign": {"agree": 2, "disagree": 0}, "on_each_pair's_order": {"agree": 1, "disagree": 0}, "mean_difference": 0.375, "mean_absolute_difference_as_percent_of_the_mean_size": 20.0, "mean_absolute_difference_in_changes_between_members_as_percent_of_their_mean_size": 9.1}, "RPBE against r²SCAN+rVV10": {"on_each_member's_sign": {"agree": 2, "disagree": 0}, "on_each_pair's_order": {"agree": 1, "disagree": 0}, "mean_difference": 0.745, "mean_absolute_difference_as_percent_of_the_mean_size": 39.7, "mean_absolute_difference_in_changes_between_members_as_percent_of_their_mean_size": 63.6}, "ωB97M-V on a cluster against r²SCAN+rVV10": {"on_each_member's_sign": {"agree": 2, "disagree": 0}, "on_each_pair's_order": {"agree": 1, "disagree": 0}, "mean_difference": 0.215, "mean_absolute_difference_as_percent_of_the_mean_size": 11.5, "mean_absolute_difference_in_changes_between_members_as_percent_of_their_mean_size": 9.1}}}, {"quantity": "the adsorption energy, in eV", "methods_and_checks": ["Plane-wave PAW DFT on slabs in VASP 6.6.1, with no zero-point terms. A learned potential proposed the structures, r²SCAN+rVV10 converged them, and any other method is a single point on those. Where 17 saddles from the same search were set against experiments, mostly for small molecules on silicon and metals, r²SCAN+rVV10's energy from the gas was off by 0.38 eV on average (70% of their mean size), and too low in 16. Against seven measured activation energies of eliminations from silanes, halodisilanes and germanes in the gas, r²SCAN+rVV10 with zero-point terms was off by 0.18 eV on average (8%), and missed our mark on the changes between like reactions (0.28 eV off, or about 100% of their mean size). On those molecules ωB97M-V (7%) and CCSD(T) (5%) met our marks. The highest step of one atom's removal didn't predict the measured activation energies of eight whole etches of Si and SiO₂, and missed our mark. Three of those, all by halogens or their atoms, had a stage for which no path to a stable product was found, and the other five were off by 0.8 eV on average (about 80%). These checks, and any counts of repeated searches, are from calculations in our DFT code, another code. The quickest 26 of 28 steps that were searched afresh in both codes had the same sort of outcome, though in one a search found only a part of the path. Their r²SCAN+rVV10 barriers and other energies differed by a mean 0.018 eV (under 2%), and by at most 0.05 eV but for two reaction energies (0.13 and 0.28 eV), whose searches probably found different products. The other 2 weren't compared. RPBE has no dispersion term, so can put a state that dispersion binds, as it does a large adsorbed molecule, far too high. The methods' agreement is therefore also counted without it. A value “on a cluster” is a hybrid's on the slab, corrected to the named method on a cluster that is cut from it, and so isn't independent of that hybrid's."], "members": [{"member": "amorphous SiO₂ with 4.1 OH per nm²; site 1; (*O)₂SiF₂; bond to *O (a back bond)", "note": "Its own record lists a doubt.", "r²SCAN+rVV10": -0.48, "CCSD(T) on a cluster": -0.44, "HSE06-D3(BJ)": -0.45, "rev-vdW-DF2": -0.45, "RPBE": -0.06, "ωB97M-V on a cluster": -0.45}, {"member": "α-cristobalite SiO₂(101) with 4.9 single silanols per nm²; site 1; (*O)₂SiF₂; bond to *O (a back bond)", "r²SCAN+rVV10": -0.35, "CCSD(T) on a cluster": -0.31, "HSE06-D3(BJ)": -0.3, "rev-vdW-DF2": -0.28, "RPBE": 0.07, "ωB97M-V on a cluster": -0.32}], "agreement": {"margin": 0.03, "all methods but CCSD(T) on a cluster and RPBE and ωB97M-V on a cluster": {"on_each_member's_sign": {"agree": 2, "disagree": 0}, "on_each_pair's_order": {"agree": 1, "disagree": 0}}, "all methods": {"on_each_member's_sign": {"agree": 1, "disagree": 1}, "on_each_pair's_order": {"agree": 1, "disagree": 0}}, "HSE06-D3(BJ) against r²SCAN+rVV10": {"on_each_member's_sign": {"agree": 2, "disagree": 0}, "on_each_pair's_order": {"agree": 1, "disagree": 0}, "mean_difference": 0.04, "mean_absolute_difference_as_percent_of_the_mean_size": 9.6, "mean_absolute_difference_in_changes_between_members_as_percent_of_their_mean_size": 15.4}, "rev-vdW-DF2 against r²SCAN+rVV10": {"on_each_member's_sign": {"agree": 2, "disagree": 0}, "on_each_pair's_order": {"agree": 1, "disagree": 0}, "mean_difference": 0.05, "mean_absolute_difference_as_percent_of_the_mean_size": 12.0, "mean_absolute_difference_in_changes_between_members_as_percent_of_their_mean_size": 30.8}, "CCSD(T) on a cluster against r²SCAN+rVV10": {"on_each_member's_sign": {"agree": 2, "disagree": 0}, "on_each_pair's_order": {"agree": 1, "disagree": 0}, "mean_difference": 0.04, "mean_absolute_difference_as_percent_of_the_mean_size": 9.6, "mean_absolute_difference_in_changes_between_members_as_percent_of_their_mean_size": 0.0}, "RPBE against r²SCAN+rVV10": {"on_each_member's_sign": {"agree": 1, "disagree": 1}, "on_each_pair's_order": {"agree": 1, "disagree": 0}, "mean_difference": 0.42, "mean_absolute_difference_as_percent_of_the_mean_size": 101.2, "mean_absolute_difference_in_changes_between_members_as_percent_of_their_mean_size": 0.0}, "ωB97M-V on a cluster against r²SCAN+rVV10": {"on_each_member's_sign": {"agree": 2, "disagree": 0}, "on_each_pair's_order": {"agree": 1, "disagree": 0}, "mean_difference": 0.03, "mean_absolute_difference_as_percent_of_the_mean_size": 7.2, "mean_absolute_difference_in_changes_between_members_as_percent_of_their_mean_size": 0.0}}}, {"quantity": "the reaction energy, in eV", "methods_and_checks": ["Plane-wave PAW DFT on slabs in VASP 6.6.1, with no zero-point terms. A learned potential proposed the structures, r²SCAN+rVV10 converged them, and any other method is a single point on those. Where 17 saddles from the same search were set against experiments, mostly for small molecules on silicon and metals, r²SCAN+rVV10's energy from the gas was off by 0.38 eV on average (70% of their mean size), and too low in 16. Against seven measured activation energies of eliminations from silanes, halodisilanes and germanes in the gas, r²SCAN+rVV10 with zero-point terms was off by 0.18 eV on average (8%), and missed our mark on the changes between like reactions (0.28 eV off, or about 100% of their mean size). On those molecules ωB97M-V (7%) and CCSD(T) (5%) met our marks. The highest step of one atom's removal didn't predict the measured activation energies of eight whole etches of Si and SiO₂, and missed our mark. Three of those, all by halogens or their atoms, had a stage for which no path to a stable product was found, and the other five were off by 0.8 eV on average (about 80%). These checks, and any counts of repeated searches, are from calculations in our DFT code, another code. The quickest 26 of 28 steps that were searched afresh in both codes had the same sort of outcome, though in one a search found only a part of the path. Their r²SCAN+rVV10 barriers and other energies differed by a mean 0.018 eV (under 2%), and by at most 0.05 eV but for two reaction energies (0.13 and 0.28 eV), whose searches probably found different products. The other 2 weren't compared. RPBE has no dispersion term, so can put a state that dispersion binds, as it does a large adsorbed molecule, far too high. The methods' agreement is therefore also counted without it. A value “on a cluster” is a hybrid's on the slab, corrected to the named method on a cluster that is cut from it, and so isn't independent of that hybrid's."], "members": [{"member": "amorphous SiO₂ with 4.1 OH per nm²; site 1; (*O)₂SiF₂; bond to *O (a back bond)", "note": "Its own record lists a doubt. It's to the lowest product found, which is at another bond or site than the path. The path's own is -0.46 eV in r²SCAN+rVV10.", "r²SCAN+rVV10": -0.57, "HSE06-D3(BJ)": -0.51, "rev-vdW-DF2": -0.52, "RPBE": -0.12}, {"member": "α-cristobalite SiO₂(101) with 4.9 single silanols per nm²; site 1; (*O)₂SiF₂; bond to *O (a back bond)", "note": "It's to the lowest product found, which is at another bond or site than the path. The path's own is -0.15 eV in r²SCAN+rVV10.", "r²SCAN+rVV10": -0.3, "HSE06-D3(BJ)": -0.14, "rev-vdW-DF2": -0.21, "RPBE": 0.37}], "agreement": {"margin": 0.03, "all methods but RPBE": {"on_each_member's_sign": {"agree": 2, "disagree": 0}, "on_each_pair's_order": {"agree": 1, "disagree": 0}}, "all methods": {"on_each_member's_sign": {"agree": 1, "disagree": 1}, "on_each_pair's_order": {"agree": 1, "disagree": 0}}, "HSE06-D3(BJ) against r²SCAN+rVV10": {"on_each_member's_sign": {"agree": 2, "disagree": 0}, "on_each_pair's_order": {"agree": 1, "disagree": 0}, "mean_difference": 0.11, "mean_absolute_difference_as_percent_of_the_mean_size": 25.3, "mean_absolute_difference_in_changes_between_members_as_percent_of_their_mean_size": 37.0}, "rev-vdW-DF2 against r²SCAN+rVV10": {"on_each_member's_sign": {"agree": 2, "disagree": 0}, "on_each_pair's_order": {"agree": 1, "disagree": 0}, "mean_difference": 0.07, "mean_absolute_difference_as_percent_of_the_mean_size": 16.1, "mean_absolute_difference_in_changes_between_members_as_percent_of_their_mean_size": 14.8}, "RPBE against r²SCAN+rVV10": {"on_each_member's_sign": {"agree": 1, "disagree": 1}, "on_each_pair's_order": {"agree": 1, "disagree": 0}, "mean_difference": 0.56, "mean_absolute_difference_as_percent_of_the_mean_size": 128.7, "mean_absolute_difference_in_changes_between_members_as_percent_of_their_mean_size": 81.5}}}]}